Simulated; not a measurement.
{"formula": "CaBi2O6", "space_group": "P4_2/mnm", "property": "refractive index and optical absorption", "method": {"name": "r²SCAN by independent particles, moved to HSE06's gap, without excitons, local fields, phonons or spin–orbit coupling", "program": "dft"}, "notes": ["Optical spectrum by independent particles, in the DFT code with r²SCAN, without excitons, local fields, phonons or spin–orbit coupling. Every transition is moved up by 0.86 eV, which makes the least direct gap 0.94 eV, as in HSE06. That is also its band gap.", "The remaining notes are on the crystal's structure and ground state.", "The ground state's two gaps alone don't show whether spin–orbit coupling has inverted the bands."], "caution": "Some of these results are doubtful; see the notes after them.", "structure": {"cell": {"a": 5.013, "c": 10.111}, "sites": [["Ca", "2a", 0, 0, 0], ["Bi", "4e", 0, 0, 0.3328], ["O", "4f", 0.3178, 0.3178, 0], ["O", "8j", 0.2979, 0.2979, 0.3214]], "relaxed_in": "r²SCAN", "starting_structure": "a guess, made by putting other elements into another crystal's structure, and relaxing or resizing it with learned potentials"}, "values": {"refractive_index_at_589_nm": null, "onset_of_direct_absorption_at_1_per_μm_eV": null}, "ground_state": {"method": "r²SCAN", "program": "dft", "energy_above_hull_meV_per_atom": 55, "magnetic_order": "none"}, "notes_on_the_results": {"notes": ["The unshifted direct gap is under 0.15 eV. The dipoles grow as one over that gap, and a shift doesn't shrink them, so the absorption near the edge can be far too high. So none of the figures in these notes is given as a value.", "The transition across r²SCAN's least direct gap, at Γ, is forbidden or nearly so: its Kane energy 2|p|²/m is under 0.01 eV. The first one at that point whose mean Kane energy is 1 eV or more lies 1.24 eV higher.", "Averaged over polarisations, absorption reaches 1 per μm (10⁴ cm⁻¹) at 1.48 eV, which is 0.53 eV above the band gap of 0.94 eV, and 10 per μm at 2.52 eV. At 589 nm (2.10 eV) it is 4.3 per μm. Direct absorption that is under 1 per μm, but can still matter in a thick piece, begins at the least direct gap of 0.94 eV.", "Some polarisation reaches 1 per μm at 1.46 eV, and at 2.03 eV all of them do, a spread of 0.58 eV. By axis, it is first reached at 1.46 eV across c and 2.03 eV along c.", "Up to 8 eV, the mean ε₂ has peaks of 4.2 at 5.2 eV and 3.2 at 7.6 eV.", "With the ions held, the mean permittivity is 5.34 in the static limit, for a long-wave index of 2.31 and a birefringence of 0.072. At 589 nm the mean refractive index is 2.56 (2.50 across c and 2.69 along c), with a birefringence of 0.194. That photon's energy lies above the direct gap, so the index there is the real part of a complex one, and can change fast with the wavelength. The mean index doesn't rise from 656 nm to 486, where it is 2.55 and 2.53, so it has no Abbe number.", "Sunlight (AM1.5G) offers 51.2 mA/cm² above the band gap of 0.94 eV, of which a film 500 nm thick on a mirror, with no reflection at its front, absorbs 29.3. With only the radiative loss of a perfect absorber with that gap, the film's efficiency would be 17.4%.", "The shift exceeds the gap that it corrects, so the strength of the absorption near the edge is uncertain. With Bi, spin–orbit coupling could lower the edge by anything from almost nothing to about 1.2 eV, depending on which states form it. If p, d or f levels of Bi form a band edge, spin–orbit coupling mixes them, which can brighten a weak or forbidden transition, though not one that parity forbids, and can shrink the spread between polarisations.", "The remaining notes are on the crystal's structure and ground state.", "Another structure of this formula, one built by analogy with a form of SrBi₂O₆, in space group P-31m, lies 27 meV per atom below the crystal.", "In r²SCAN, a gap as narrow as this crystal's is often half the real one, or less."], "on_the_method": {"known_error": "Our tests don't cover a spectrum that fails its checks."}}, "run_times": {"this_property": ["HSE06 single point (18 atoms, 64 k-points): 18 s on 16 vCPUs (AMD EPYC).", "HSE06 single point with band energies (18 atoms, 64 k-points, bands at 3 k-points): 38 s on 16 vCPUs (AMD EPYC).", "r²SCAN single point with independent-particle optics, 2 runs (18 atoms, 216 k-points): 23 s (1 k-point for the optics, 32 empty bands) and 8.7 min (65 empty bands) on 4 vCPUs (AMD EPYC).", "Together these used 51 vCPU-minutes."]}}